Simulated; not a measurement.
{"formula": "Na3BeAlSi2O8", "space_group": "P2_12_12", "property": "lattice thermal conductivity", "of": {"temperature_K": 600}, "method": {"name": "the phonons' Boltzmann equation with three-phonon, four-phonon and isotope scattering, and wave-like tunnelling between branches, on forces from r²SCAN", "program": "The DFT code, phono3py 4.13 and FourPhonon 1.3, with our own scripts for the force constants", "known_error": "In our test of r²SCAN near 300 K on 7 crystals with such strongly damped phonons, it was typically a factor of 1.4 from the measured value, and mostly too low."}, "notes": ["The crystal is taken as perfectly ordered, and any mixing of its elements on one kind of site, as in a solid solution, would usually lower the conductivity, and greatly if their masses differ widely.", "The conductivity is a mean over directions, for the perfect lattice as it is at 0 K, whether or not that survives to this temperature.", "The force constants were fitted to the forces in 70 randomly displaced supercells, with Born charges found by perturbation theory with r²SCAN.", "The strongest bonds set the cubic forces' share, which says little of a loosely held atom.", "The carriers' medians are weighted by the heat that each mode carries, and that of the free path needn't be the product of the other two. These medians follow whichever modes still carry the heat, so more scattering can raise them.", "Branches are counted from the lowest at each wavevector.", "The phonons' mesh has 175 wavevectors, and a listed mode's share of the heat is that of all its equivalent wavevectors together. The modes nearest Γ also stand for the longer waves that the mesh misses, so their shares, and those of the lowest frequencies, depend on the mesh. The four-phonon rates are sampled at random, so the lifetime and share of a mode that is scattered mostly that way can be far off.", "Tunnelling between branches is in the conductivity, and is left out of the shares of the heat and of the medians.", "An element's sites are numbered in the order in which the structure lists them.", "Wavevectors q are in the reciprocal axes of the conventional cell.", "The remaining notes are on the crystal's structure and ground state.", "The gap in r²SCAN is typically 20 to 30% too narrow, by our tests."], "caution": "Some of these results are doubtful; see the notes after them.", "structure": {"cell": {"a": 6.843, "b": 7.173, "c": 7.282}, "sites": [["Na", "2a", 0, 0, 0.0332], ["Na", "4c", 0.2488, 0.213, 0.6765], ["Be", "2a", 0, 0, 0.4319], ["Al", "2b", 0, 0.5, 0.9648], ["Si", "4c", 0.2359, 0.8025, 0.7402], ["O", "4c", 0.0438, 0.6975, 0.8291], ["O", "4c", 0.0822, 0.1638, 0.2928], ["O", "4c", 0.174, 0.914, 0.5573], ["O", "4c", 0.2036, 0.4607, 0.1048]], "relaxed_in": "r²SCAN", "starting_structure": "a calculated one from the Materials Project"}, "values": {"conductivity_W_per_m_K": 2.5, "conductivity_by_axis_W_per_m_K": {"a": 2.8, "b": 2.6, "c": 2.2}, "isotopically_pure_conductivity_W_per_m_K": 2.5, "conductivity_in_100_nm_grains_W_per_m_K": 2.2, "conductivity_by_axis_within_one_100_nm_grain_W_per_m_K": {"a": 2.3, "b": 2.3, "c": 1.9}, "frequency_below_which_heat_is_carried_in_100_nm_grains_cm-1": {"50%": 66, "90%": 497}, "percent_of_heat_by_the_lowest_three_branches_in_100_nm_grains": 68, "lattice_thermal_diffusivity_mm2_per_s": 0.83, "isochoric_heat_capacity_MJ_per_m3_K": 3.05, "heat_carriers": {"median_free_path_nm": 22, "median_speed_km_per_s": 3.8, "median_lifetime_ps": 4.2, "percent_of_heat_capacity_that_carries_half_the_heat": 0.29}, "frequency_below_which_heat_is_carried_cm-1": {"50%": 62, "90%": 392}, "percent_of_heat_by_frequency_cm-1": {"0 to 100": 75, "100 to 200": 9, "200 to 300": 4, "300 to 400": 3, "400 to 500": 2, "500 to 600": 3, "over 600": 4}, "percent_of_heat_by_branch": {"1": 26, "2": 38, "3": 10, "4": 1, "5": 1, "6": 1, "7 to 90": 21}, "modes_that_carry_the_most_heat": [{"branch": 2, "at": "q = (1/7, 0, 0)", "equivalent_wavevectors": 2, "frequency_cm-1": 36, "speed_km_per_s": 5.2, "lifetime_ps": 28, "percent_of_heat": 9.2}, {"branch": 2, "at": "q = (0, 1/5, 0)", "equivalent_wavevectors": 2, "frequency_cm-1": 46, "speed_km_per_s": 4.4, "lifetime_ps": 14, "percent_of_heat": 5.0}, {"branch": 1, "at": "q = (1/7, 0, 0)", "equivalent_wavevectors": 2, "frequency_cm-1": 35, "speed_km_per_s": 4.8, "lifetime_ps": 16, "percent_of_heat": 4.7}, {"branch": 2, "at": "q = (1/7, 1/5, 0)", "equivalent_wavevectors": 4, "frequency_cm-1": 53, "speed_km_per_s": 4.4, "lifetime_ps": 7.4, "percent_of_heat": 4.1}, {"branch": 2, "at": "q = (1/7, 0, 1/5)", "equivalent_wavevectors": 4, "frequency_cm-1": 54, "speed_km_per_s": 4.6, "lifetime_ps": 6.4, "percent_of_heat": 3.8}, {"branch": 2, "at": "q = (0, 1/5, 1/5)", "equivalent_wavevectors": 4, "frequency_cm-1": 65, "speed_km_per_s": 4.5, "lifetime_ps": 6.3, "percent_of_heat": 3.8}, {"branch": 1, "at": "q = (1/7, 0, 1/5)", "equivalent_wavevectors": 4, "frequency_cm-1": 42, "speed_km_per_s": 3.6, "lifetime_ps": 9.7, "percent_of_heat": 3.6}, {"branch": 1, "at": "q = (0, 1/5, 1/5)", "equivalent_wavevectors": 4, "frequency_cm-1": 49, "speed_km_per_s": 3.5, "lifetime_ps": 9.6, "percent_of_heat": 3.6}], "heat_capacity_weighted_anharmonic_linewidth_percent_of_frequency": 5.5, "cubic_forces_at_classical_thermal_displacements_percent_of_harmonic": 21, "four_phonon_percent_of_heat_carrying_phonons_scattering": 16, "tunnelling_percent_of_conductivity": 41}, "ground_state": {"method": "r²SCAN", "program": "dft", "energy_above_hull_meV_per_atom": 0, "magnetic_order": "none"}, "notes_on_the_results": {"notes": ["The conductivity would be 12% higher without four-phonon scattering, and unchanged in the relaxation-time approximation.", "Our own correction for the longest sound waves, which phono3py's mesh samples poorly, gives 12% of the conductivity.", "The grains' walls are taken to scatter every phonon. The conductivity in grains includes 1.0 W/(m K) of tunnelling, which was calculated again with the walls' scattering added to the modes' widths. The values by axis within one grain include tunnelling.", "Tunnelling isn't calculated again for the mean values without four-phonon scattering and with one isotope of each element, but is held at 1.0 W/(m K).", "By the fitted force constants, the lowest optical mode at Γ is 99 cm⁻¹, with 65% of its kinetic energy on Na (37% on Na2 and 27% on Na1) and 32% on O (14% on O2 and 13% on O3); and the lowest mode of the waves that double the cell, at q = (0, 0, 1/2), is 66 cm⁻¹, with 54% of its kinetic energy on O (20% on O4 and 17% on O3) and 31% on Na (18% on Na2 and 13% on Na1). A mode can be low because its atoms are heavy, so these shares needn't show which atom is held most loosely.", "At 600 K its phonons are strongly damped. Heat then also shifts their frequencies, which is left out, and can change the value by a third or more.", "A separate calculation of its harmonic spectrum, by frozen waves, found no imaginary mode at its own wavevectors."]}, "run_times": {"this_property": ["Drawing of randomly displaced supercells: 4 s on 4 vCPUs (Intel Xeon).", "r²SCAN single point, 62 runs: from 6 s (120 atoms, 2 k-points) to 31 s (150 atoms, 2×2×2 k-mesh) on 16 vCPUs, summing to 16 min.", "r²SCAN single point (150 atoms, 2×2×2 k-mesh): 3 s on one H100 GPU.", "r²SCAN single point, 11 runs: from 17 s (90 atoms, 4 k-points) to 73 s (150 atoms, 4 k-points) on 4 vCPUs, summing to 7.2 min.", "r²SCAN DFPT permittivity and Born charges with their ground state (30 atoms, 36 k-points, further k-points of its own for the field's response): 16 s on 16 vCPUs (AMD EPYC).", "phono3py and FourPhonon, phonon Boltzmann transport with three-phonon scattering and randomly sampled four-phonon processes, after a fit of force constants to given forces (30 atoms, 175 three-phonon q-points): 8.8 min on 16 vCPUs (AMD EPYC).", "Together these used 7.1 vCPU-hours and 3 s of an H100."]}}